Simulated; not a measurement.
{"formula": "Tl2SeBr2Cl4", "space_group": "I4/mmm", "property": "Bader charges", "method": {"name": "r²SCAN+rVV10, with Bader's analysis of the density", "program": "our DFT code", "known_error": "In our tests on over 100 crystals, our DFT code's and VASP's mean charges of an element differed by 0.01 e in the median, and by about 0.3 e at most, in perchlorates, where our DFT code's match a calculation with all the electrons."}, "notes": ["A Bader charge is not an oxidation state: in a salt it's usually smaller, and in an alloy it also counts how the atoms share the space.", "Our own script averages the atoms' charges, and gives any maximum of the density on a bond between two like atoms of a non-metal or metalloid to those atoms.", "The values leave out spin–orbit coupling.", "The remaining notes are on the crystal's structure and ground state.", "Without spin–orbit coupling, the gap in r²SCAN+rVV10 of a halide of Tl or Pb is typically about 10% too narrow."], "structure": {"cell": {"a": 6.994, "c": 10.09}, "sites": [["Tl", "4d", 0, 0.5, 0.25], ["Se", "2a", 0, 0, 0], ["Br", "4e", 0, 0, 0.2547], ["Cl", "8h", 0.2435, 0.2435, 0]], "relaxed_in": "r²SCAN+rVV10", "starting_structure": "a calculated one from the Alexandria database"}, "values": {"mean_charges_e": {"Tl": 0.78, "Se": 1.14, "Br": -0.37, "Cl": -0.49}, "mean_basin_volumes_Å3": {"Tl": 30.2, "Se": 13.9, "Br": 31.2, "Cl": 27.5}}, "ground_state": {"method": "r²SCAN+rVV10", "program": "our DFT code", "energy_above_hull_meV_per_atom": 3, "magnetic_order": "none"}, "run_times": {"this_property": ["Our DFT code, r²SCAN+rVV10 single point with Bader charges (9 atoms, 200 k-points): 26 s on 4 vCPUs (Intel Xeon)."]}}